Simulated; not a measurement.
{"series": "Ge in the voids of amorphous equal alloys of Zr", "what_changes": "the other metal", "about": "These values are gathered from the members' own records, and the series may have further members that aren't given here. A pair of members is compared in the methods that have both. The methods disagree on it if two put it in opposite orders, each by more than any stated margin, and it's otherwise too close to tell if one is within that margin. Signs are counted likewise. A percentage is null where the mean size is within the margin. Agreement between methods doesn't show that they're right.", "quantities": [{"quantity": "the mean solution energy of an extra atom that was put into a void, against its element, in eV", "methods_and_checks": ["Plane-wave PAW DFT, on paths that a learned potential proposed, in cells of 100 to 120 atoms that learned potentials quenched. The other methods are single points on them, and PBEsol's and RPBE's are scaled to their own volumes. This missed its check. In 16 scored cases in glasses of metals alone, the main method's mean barrier was on average 48% from the measured activation energy of diffusion (Hahn et al., 1987; Dörner and Mehrer, 1991; Sharma et al., 1994; Faupel et al., 2003; Rigoni et al., 2024), and too low in all, where our mark was 20%. So these single hops' barriers and rates shouldn't be taken for those of long-range diffusion. Changes between guests in one glass were off by a mean of 0.18 eV, or 65% of their measured size, and 8 of the 8 over 0.3 eV had the right sign. Ag's mean barrier in CuZr was 32% over a doubtful measurement that we had set aside beforehand. No solution energy was checked. Sites differ, so in nitrides and carbides a case's mean solution energy has a standard error of about 0.24 eV (34% of its typical size), and its mean barrier one of 0.23 eV (18%). In other hosts those are 0.16 eV (26%) and 0.18 eV (16%)."], "members": [{"member": "amorphous Co₅₀Zr₅₀"}, {"member": "amorphous Ni₅₀Zr₅₀", "note": "In 1 of 6 places it took a host atom's site. Its record has doubts on 1 of 6 places.", "r²SCAN": -0.96, "PBEsol": -0.96, "RPBE": -0.76}, {"member": "amorphous Cu₅₀Zr₅₀", "note": "In 1 of 6 places it took a host atom's site. Its record has doubts on 1 of 6 places.", "r²SCAN": -1.04, "PBEsol": -1.02, "RPBE": -0.86}, {"member": "amorphous Ru₅₀Zr₅₀", "note": "In 1 of 6 places it took a host atom's site.", "r²SCAN": -1.1, "PBEsol": -1.26, "RPBE": -0.99}]}, {"quantity": "the mean barrier of the lowest single hop that was found from where it came to rest, in eV", "methods_and_checks": ["Plane-wave PAW DFT, on paths that a learned potential proposed, in cells of 100 to 120 atoms that learned potentials quenched. The other methods are single points on them, and PBEsol's and RPBE's are scaled to their own volumes. This missed its check. In 16 scored cases in glasses of metals alone, the main method's mean barrier was on average 48% from the measured activation energy of diffusion (Hahn et al., 1987; Dörner and Mehrer, 1991; Sharma et al., 1994; Faupel et al., 2003; Rigoni et al., 2024), and too low in all, where our mark was 20%. So these single hops' barriers and rates shouldn't be taken for those of long-range diffusion. Changes between guests in one glass were off by a mean of 0.18 eV, or 65% of their measured size, and 8 of the 8 over 0.3 eV had the right sign. Ag's mean barrier in CuZr was 32% over a doubtful measurement that we had set aside beforehand. No solution energy was checked. Sites differ, so in nitrides and carbides a case's mean solution energy has a standard error of about 0.24 eV (34% of its typical size), and its mean barrier one of 0.23 eV (18%). In other hosts those are 0.16 eV (26%) and 0.18 eV (16%)."], "members": [{"member": "amorphous Co₅₀Zr₅₀"}, {"member": "amorphous Ni₅₀Zr₅₀", "note": "In 1 of 6 places it took a host atom's site. Its record has doubts on 1 of 6 places.", "r²SCAN": 0.86, "PBEsol": 0.83, "RPBE": 0.8}, {"member": "amorphous Cu₅₀Zr₅₀", "note": "In 1 of 6 places it took a host atom's site. Its record has doubts on 1 of 6 places.", "r²SCAN": 0.8, "PBEsol": 0.71, "RPBE": 0.7}, {"member": "amorphous Ru₅₀Zr₅₀", "note": "In 1 of 6 places it took a host atom's site.", "r²SCAN": 1.18, "PBEsol": 1.17, "RPBE": 1.09}]}, {"quantity": "the mean energy at that hop's top, against the guest's element, in eV", "methods_and_checks": ["Plane-wave PAW DFT, on paths that a learned potential proposed, in cells of 100 to 120 atoms that learned potentials quenched. The other methods are single points on them, and PBEsol's and RPBE's are scaled to their own volumes. This missed its check. In 16 scored cases in glasses of metals alone, the main method's mean barrier was on average 48% from the measured activation energy of diffusion (Hahn et al., 1987; Dörner and Mehrer, 1991; Sharma et al., 1994; Faupel et al., 2003; Rigoni et al., 2024), and too low in all, where our mark was 20%. So these single hops' barriers and rates shouldn't be taken for those of long-range diffusion. Changes between guests in one glass were off by a mean of 0.18 eV, or 65% of their measured size, and 8 of the 8 over 0.3 eV had the right sign. Ag's mean barrier in CuZr was 32% over a doubtful measurement that we had set aside beforehand. No solution energy was checked. Sites differ, so in nitrides and carbides a case's mean solution energy has a standard error of about 0.24 eV (34% of its typical size), and its mean barrier one of 0.23 eV (18%). In other hosts those are 0.16 eV (26%) and 0.18 eV (16%)."], "members": [{"member": "amorphous Co₅₀Zr₅₀"}, {"member": "amorphous Ni₅₀Zr₅₀", "note": "In 1 of 6 places it took a host atom's site. Its record has doubts on 1 of 6 places.", "r²SCAN": -0.1, "PBEsol": -0.14, "RPBE": 0.04}, {"member": "amorphous Cu₅₀Zr₅₀", "note": "In 1 of 6 places it took a host atom's site. Its record has doubts on 1 of 6 places.", "r²SCAN": -0.24, "PBEsol": -0.31, "RPBE": -0.17}, {"member": "amorphous Ru₅₀Zr₅₀", "note": "In 1 of 6 places it took a host atom's site.", "r²SCAN": 0.08, "PBEsol": -0.09, "RPBE": 0.1}]}]}